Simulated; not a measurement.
{"material": "amorphous Dy₀.₈Si₀.₂O₁.₆ on GaN", "family": "amorphous insulators on GaN and silicon carbide", "design": {"channel": "GaN", "host": "Dy", "guest": "Si", "share": 0.2, "nitrogen": 0}, "what": "one cell of amorphous Dy₀.₈Si₀.₂O₁.₆", "formula": "Dy32O64Si8", "method": "Quenched from the melt with the learned potential PET-MAD, which also gave the vibrations, and relaxed with its cell in r²SCAN (our DFT code). The gap with vibrations is from one snapshot, so its difference from the gap at rest is noisy. A gap is at Γ. It passes over one filled level for every 20 anions, and up to as many empty ones that are spread over fewer than ten atoms. The optical permittivity is from r²SCAN in VASP.", "check_against_measurements": {"summary": "Barriers for holes were compared with 18 photoemission values from three groups, mostly of simple oxides on GaN. A change of insulator within one group's values was 0.63 eV off, against 1.03 eV for predicting no change, but among the metal oxides alone it was hardly better than predicting no change. Barriers for electrons failed the same check (1.6 eV off, no better than no change), and oxynitrides, the interface's own dipole and the other properties are unchecked.", "properties": {"barrier for holes": {"bar": "missed, with an error in a change of 0.63 eV, where 0.5 was allowed and predicting no change gives 1.03", "least_change_taken_as_resolved": "0.65 eV"}}, "failed": {"barrier for electrons": "an error in a change of 1.63 eV, against a bar of 0.50 and 1.60 for predicting no change"}}, "known_limit": "Against 12 measured cases on GaN and SiC, ten of this method's conduction edges were within about 0.8 eV, as often high as low. MgO's was about 3 eV too low, and that of an oxide of Al and Ti 1.5 eV too high. So a change in the barrier for electrons between insulators was no better than predicting none. Where our DFT code holds a lanthanide's 4f shell in the core, it uses pslibrary's PAW files with an added f projector. That projector was set by agreement with VASP, so a repeat in VASP isn't wholly independent.", "caveats": ["The learned potential treated Dy as Y. DFT has Dy with its 4f shell in the core, so the edges leave out any 4f levels.", "By our own rule, a cell is partly crystallised if its cations' strongest Bragg peak is over half a perfect crystal's. Glassy ones have 0.15 to 0.4 of it, and some lie between.", "The hybrid's gaps of these glasses can miss those of real films by about 2 eV either way. Silica's is 9.9 eV against a measured 8.9 (Afanas'ev and Stesmans, 2000), and MgO's barriers on GaN are 2.3 eV for holes and 0.1 for electrons, against a measured 1.2 and 2.8 (Supardan and colleagues, 2019)."], "quench_ps": 14.4, "partly_crystallised": false, "density_g_cm3": 7.158, "optical_permittivity_zz": 3.486, "gap_ev": {"r2scan": 3.804, "hse06": 4.826, "dielectric_dependent_pbe0": 5.887, "dielectric_dependent_pbe0_with_vibrations": 5.943}, "cations": {"Dy": {"anions_around": 6.281, "median_bond_angstrom": 2.289}, "Si": {"anions_around": 4.0, "median_bond_angstrom": 1.637}}, "largest_force_left_ev_angstrom": 0.036, "structure_from_learned_potential": {"lattice_angstrom": [[11.528, 0.0, 0.0], [0.0, 11.528, 0.0], [0.0, 0.0, 11.528]], "sites_fractional": [["O", 0.5319, 0.3076, 0.6628], ["Dy", 0.5069, 0.3521, 0.3185], ["Dy", 0.5052, 0.6175, 0.514], ["O", 0.6855, 0.7813, 0.7703], ["Dy", 0.3128, 0.8589, 0.3556], ["O", 0.9615, 0.5543, 0.6378], ["O", 0.0735, 0.574, 0.3051], ["Dy", 0.2456, 0.1612, 0.3883], ["O", 0.0488, 0.1753, 0.7148], ["O", 0.8661, 0.9316, 0.5945], ["Dy", 0.4742, 0.4421, 0.7869], ["O", 0.6572, 0.6025, 0.3825], ["O", 0.4624, 0.7604, 0.7298], ["O", 0.6702, 0.3697, 0.4256], ["Si", 0.0978, 0.535, 0.6689], ["Dy", 0.5716, 0.9922, 0.1488], ["O", 0.0429, 0.4138, 0.8937], ["O", 0.8204, 0.2651, 0.2273], ["Dy", 0.2699, 0.0815, 0.0232], ["O", 0.528, 0.7961, 0.9412], ["O", 0.6476, 0.0913, 0.5335], ["Dy", 0.785, 0.8259, 0.9673], ["O", 0.0318, 0.947, 0.7525], ["Si", 0.9115, 0.3711, 0.9137], ["O", 0.7507, 0.164, 0.7554], ["O", 0.8285, 0.6359, 0.9338], ["O", 0.8614, 0.4332, 0.0376], ["O", 0.0884, 0.0929, 0.4832], ["O", 0.6871, 0.5884, 0.1064], ["O", 0.4737, 0.058, 0.9989], ["Dy", 0.8038, 0.6053, 0.7484], ["Dy", 0.2027, 0.5218, 0.9481], ["Dy", 0.3553, 0.7485, 0.0737], ["O", 0.4096, 0.4876, 0.421], ["O", 0.2735, 0.2114, 0.6244], ["O", 0.3758, 0.742, 0.4872], ["O", 0.2773, 0.8957, 0.9864], ["Dy", 0.9868, 0.9412, 0.41], ["O", 0.0447, 0.2522, 0.1828], ["Dy", 0.1882, 0.2676, 0.8093], ["Si", 0.6943, 0.2356, 0.1706], ["O", 0.2729, 0.7009, 0.2403], ["O", 0.3842, 0.5839, 0.9806], ["O", 0.2642, 0.1988, 0.1984], ["O", 0.5514, 0.3378, 0.9255], ["Dy", 0.606, 0.1631, 0.8956], ["Dy", 0.2636, 0.5219, 0.2946], ["O", 0.5968, 0.5882, 0.8308], ["Si", 0.5638, 0.7261, 0.8215], ["Dy", 0.0644, 0.7399, 0.1885], ["Dy", 0.4663, 0.1397, 0.5823], ["O", 0.6167, 0.1581, 0.2661], ["Dy", 0.7013, 0.9812, 0.6897], ["Dy", 0.9285, 0.1142, 0.1228], ["O", 0.7107, 0.1414, 0.0664], ["Dy", 0.2853, 0.7105, 0.6554], ["O", 0.9182, 0.7606, 0.7559], ["O", 0.3011, 0.4096, 0.828], ["Dy", 0.7262, 0.3151, 0.6509], ["Si", 0.8144, 0.566, 0.0513], ["O", 0.8248, 0.408, 0.8062], ["O", 0.1649, 0.43, 0.1472], ["O", 0.2756, 0.0917, 0.8337], ["O", 0.8587, 0.264, 0.5266], ["Dy", 0.9969, 0.6383, 0.4623], ["Dy", 0.0404, 0.2665, 0.5515], ["O", 0.3976, 0.5441, 0.6449], ["O", 0.428, 0.8938, 0.2103], ["Dy", 0.7635, 0.1619, 0.4014], ["O", 0.9124, 0.7682, 0.3447], ["O", 0.0607, 0.0428, 0.9909], ["Dy", 0.5302, 0.4806, 0.0522], ["Dy", 0.0998, 0.8552, 0.9194], ["Si", 0.9637, 0.8564, 0.6664], ["Dy", 0.9257, 0.0962, 0.831], ["Dy", 0.1887, 0.0335, 0.6534], ["Dy", 0.3067, 0.3908, 0.5568], ["O", 0.1733, 0.3412, 0.4194], ["O", 0.3263, 0.0127, 0.4887], ["O", 0.9565, 0.8345, 0.0483], ["O", 0.8987, 0.61, 0.1569], ["Dy", 0.4046, 0.9312, 0.8381], ["O", 0.1294, 0.3984, 0.6638], ["O", 0.715, 0.523, 0.5846], ["Dy", 0.7575, 0.7121, 0.254], ["O", 0.8782, 0.0469, 0.3], ["O", 0.1615, 0.696, 0.0246], ["O", 0.7019, 0.8542, 0.1437], ["O", 0.1535, 0.6113, 0.7736], ["Dy", 0.9638, 0.4301, 0.231], ["O", 0.2011, 0.2618, 0.0006], ["O", 0.4074, 0.2464, 0.4333], ["O", 0.411, 0.4531, 0.1925], ["O", 0.9081, 0.2365, 0.9547], ["Si", 0.1733, 0.2889, 0.1342], ["O", 0.5283, 0.0432, 0.7474], ["O", 0.7773, 0.9821, 0.8753], ["Si", 0.7315, 0.4954, 0.4443], ["O", 0.1665, 0.5829, 0.5499], ["O", 0.0507, 0.8109, 0.5623], ["O", 0.8624, 0.5038, 0.3919], ["O", 0.6222, 0.3516, 0.1579], ["O", 0.252, 0.873, 0.7386], ["O", 0.131, 0.8932, 0.2979]]}, "structure_after_r2scan": {"lattice_angstrom": [[11.077, 0.067, -0.252], [0.067, 11.594, -0.19], [-0.252, -0.19, 11.658]], "sites_fractional": [["O", 0.5234, 0.3162, 0.6321], ["Dy", 0.4785, 0.3354, 0.2968], ["Dy", 0.507, 0.6086, 0.5193], ["O", 0.7067, 0.7753, 0.7528], ["Dy", 0.3044, 0.8727, 0.3574], ["O", 0.9673, 0.5477, 0.6408], ["O", 0.0748, 0.5832, 0.3112], ["Dy", 0.2147, 0.1621, 0.3737], ["O", 0.0544, 0.1864, 0.7327], ["O", 0.8739, 0.9097, 0.599], ["Dy", 0.481, 0.4374, 0.7723], ["O", 0.657, 0.6002, 0.3867], ["O", 0.4825, 0.747, 0.6812], ["O", 0.659, 0.3672, 0.3959], ["Si", 0.1113, 0.5334, 0.6691], ["Dy", 0.5613, 0.0027, 0.1604], ["O", 0.0624, 0.4105, 0.9049], ["O", 0.8225, 0.2739, 0.2254], ["Dy", 0.2681, 0.0678, 0.0267], ["O", 0.5427, 0.7992, 0.9029], ["O", 0.6469, 0.072, 0.5223], ["Dy", 0.7527, 0.828, 0.9732], ["O", 0.0488, 0.9478, 0.7561], ["Si", 0.9254, 0.3715, 0.9233], ["O", 0.7654, 0.1499, 0.7488], ["O", 0.8285, 0.643, 0.942], ["O", 0.876, 0.4397, 0.0421], ["O", 0.0683, 0.1005, 0.4973], ["O", 0.675, 0.5772, 0.0954], ["O", 0.4817, 0.0498, 0.9975], ["Dy", 0.8177, 0.6037, 0.753], ["Dy", 0.2067, 0.5408, 0.9473], ["Dy", 0.3437, 0.7691, 0.0764], ["O", 0.4078, 0.4776, 0.4144], ["O", 0.2881, 0.2161, 0.6452], ["O", 0.3617, 0.7234, 0.4605], ["O", 0.2652, 0.888, 0.9585], ["Dy", 0.9677, 0.9442, 0.422], ["O", 0.0686, 0.23, 0.2036], ["Dy", 0.2118, 0.2736, 0.8248], ["Si", 0.6926, 0.234, 0.1694], ["O", 0.2613, 0.724, 0.2335], ["O", 0.3865, 0.6152, 0.9871], ["O", 0.3017, 0.2261, 0.2075], ["O", 0.6089, 0.3259, 0.867], ["Dy", 0.6311, 0.1453, 0.8986], ["Dy", 0.2721, 0.5524, 0.2952], ["O", 0.6059, 0.586, 0.8046], ["Si", 0.5764, 0.7232, 0.7876], ["Dy", 0.0478, 0.7481, 0.2], ["Dy", 0.4627, 0.1379, 0.5726], ["O", 0.6102, 0.1669, 0.2647], ["Dy", 0.7059, 0.9758, 0.6817], ["Dy", 0.9281, 0.1045, 0.1357], ["O", 0.7214, 0.1251, 0.0804], ["Dy", 0.2809, 0.7183, 0.6337], ["O", 0.9487, 0.7575, 0.771], ["O", 0.3464, 0.405, 0.8943], ["Dy", 0.7201, 0.3181, 0.6856], ["Si", 0.812, 0.5673, 0.0527], ["O", 0.8428, 0.4157, 0.8134], ["O", 0.1593, 0.4266, 0.1598], ["O", 0.278, 0.0923, 0.8441], ["O", 0.8395, 0.2772, 0.5455], ["Dy", 0.9893, 0.6341, 0.465], ["Dy", 0.0284, 0.2753, 0.5721], ["O", 0.3883, 0.5375, 0.641], ["O", 0.3883, 0.9343, 0.2004], ["Dy", 0.7512, 0.1762, 0.4107], ["O", 0.8996, 0.769, 0.352], ["O", 0.0567, 0.0322, 0.0024], ["Dy", 0.5078, 0.4723, 0.0356], ["Dy", 0.067, 0.846, 0.9316], ["Si", 0.983, 0.8474, 0.6744], ["Dy", 0.94, 0.095, 0.8416], ["Dy", 0.191, 0.0479, 0.6532], ["Dy", 0.308, 0.3825, 0.5434], ["O", 0.1432, 0.3304, 0.4307], ["O", 0.3128, 0.0245, 0.4798], ["O", 0.9306, 0.845, 0.0688], ["O", 0.8889, 0.6141, 0.1676], ["Dy", 0.4096, 0.9383, 0.8312], ["O", 0.1523, 0.4004, 0.6803], ["O", 0.7122, 0.5107, 0.5809], ["Dy", 0.7382, 0.7049, 0.255], ["O", 0.8657, 0.0535, 0.3089], ["O", 0.144, 0.7024, 0.0328], ["O", 0.6644, 0.8433, 0.1471], ["O", 0.1722, 0.6151, 0.7717], ["Dy", 0.9714, 0.4244, 0.2409], ["O", 0.1944, 0.2445, 0.0115], ["O", 0.3876, 0.2412, 0.4282], ["O", 0.4063, 0.4713, 0.1836], ["O", 0.9104, 0.2392, 0.9612], ["Si", 0.1854, 0.2885, 0.142], ["O", 0.534, 0.0483, 0.7442], ["O", 0.7759, 0.982, 0.8806], ["Si", 0.7281, 0.4834, 0.4415], ["O", 0.1658, 0.571, 0.5461], ["O", 0.0695, 0.7966, 0.5725], ["O", 0.8659, 0.4905, 0.3962], ["O", 0.598, 0.328, 0.1257], ["O", 0.2868, 0.8923, 0.6935], ["O", 0.1146, 0.9079, 0.308]]}, "run_times": ["r²SCAN and HSE06 on the channel's crystal in our DFT code (4 atoms): 11 s on 16 vCPUs (Intel Xeon).", "melt, quench and vibrations of the glass with PET-MAD, 6 runs (104 atoms): 2,718 to 3,386 s each on 4 vCPUs (AMD EPYC).", "r²SCAN relaxation of the glass in our DFT code, 6 runs (104 atoms): 102 to 587 s each on 16 vCPUs (AMD EPYC, Intel Xeon).", "levels of the glass in our DFT code, once with HSE06 and twice with dielectric-dependent PBE0, 6 runs (104 atoms): 257 to 673 s each on 16 vCPUs (AMD EPYC, Intel Xeon).", "melt and quench of the insulator on the channel with PET-MAD, 10 runs (281 atoms): 924 to 1,622 s each on 16 vCPUs (AMD EPYC, Intel Xeon).", "r²SCAN relaxation of the stack in our DFT code, 10 runs (371 atoms): 361 to 943 s each on 16 vCPUs (AMD EPYC, Intel Xeon)."]}